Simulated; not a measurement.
{"formula": "ZrTa2Fe3", "space_group": "P4/mmm", "property": "magnetic ground state among collinear orders", "method": {"name": "r²SCAN", "program": "dft", "known_error": "On metals of V to Ni other than oxides and halides in our tests, it told rightly whether a magnet has a net moment or is an antiferromagnet in 82 of 96, made strong magnets' net moments 14% too large on average, and gave moments to 13 of 22 that have no magnetic order. Its competing phases and elements may have used any of our builds. Put on one zero, their energies agreed within 0.13 meV per atom in nine of ten, but about one magnetic run in fifty ended in another state."}, "notes": ["The moments are spins alone, and a site's is that within a sphere whose radius is about 0.4 of its atom's shortest bond.", "A label such as Fe1 counts that element's sites, in the structure's order.", "The values with spin–orbit coupling rest on a further run, with no atom moved and the spins started along c. All the others leave it out.", "Moments that are too large can reverse the polarisation's sign, as they do in iron.", "r²SCAN puts the magnetic metals Cr, Fe and Co too low in energy beside many of their compounds, so one that has been made can seem unstable, most of all where that element is among its competing phases.", "In our tests r²SCAN made most magnetic metals' net moments too large, a few by over half. A weak moment can be several times too large, and even a large one may not be real."], "caution": "Some of these results are doubtful; see the notes after them.", "values": {"magnetic_order": "ferrimagnetic", "kind_of_order_is_decided_in_this_method": true, "net_moment_μB_per_formula_unit": 1.28, "magnetisation_T": 0.17, "site_moments_μB": {"Zr": -0.3, "Ta": -0.04, "Fe1": -1.43, "Fe2": 1.67}, "spin_polarisation_at_fermi_level_percent": -4, "with_spin_orbit": {"sizes_of_spin_moments_μB": {"Zr": 0.29, "Fe": {"from": 1.45, "to": 1.66}}, "net_spin_moment_μB_per_formula_unit": 1.28}, "without_it_on_the_same_k_points": {"sizes_of_spin_moments_μB": {"Zr": 0.28, "Fe": {"from": 1.43, "to": 1.66}}, "net_spin_moment_μB_per_formula_unit": 1.3}, "list_of_orders": [{"order": "the ground state's order (spins opposed in all of the Fe1–Fe2 pairs at 2.96 Å, none of the Fe1–Fe1 pairs at 3.09 Å and none of the Fe2–Fe2 pairs at 3.50 Å)", "energy_meV_per_magnetic_atom": -17.9}, {"order": "parallel spins", "energy_meV_per_magnetic_atom": 0}, {"order": "spins opposed in none of the Fe1–Fe2 pairs at 2.96 Å, half of the Fe1–Fe1 pairs at 3.09 Å and none of the Fe2–Fe2 pairs at 3.50 Å", "energy_meV_per_magnetic_atom": 5.1}]}, "structure": {"cell": {"a": 3.085, "c": 9.452}, "sites": [["Zr", "1a", 0, 0, 0], ["Ta", "2g", 0, 0, 0.3379], ["Fe", "1d", 0.5, 0.5, 0.5], ["Fe", "2h", 0.5, 0.5, 0.1898]], "relaxed_in": "r²SCAN", "starting_structure": "a calculated one from the Alexandria database"}, "ground_state": {"method": "r²SCAN", "program": "dft", "energy_above_hull_meV_per_atom": 83}, "notes_on_the_results": {"notes": ["By their coarse meshes of k-points, the list's energies can be several meV off.", "The polarisation is averaged over about 0.1 eV, and is negative since it favours the minority spin.", "Spins are opposed in all of the Fe1–Fe2 pairs at 2.93 Å and in none of the Fe1–Fe1 pairs at 3.09 Å.", "This is the lowest state found from 20 collinear starts. The list's distances and energies, per Fe, are from rougher runs with fewer k-points, on the structure relaxed from parallel spins. With the two compared states relaxed and with the full k-points, this state lies 22 meV per Fe below parallel spins. The list leaves out further states, from +26 up."]}}